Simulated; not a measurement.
{"formula": "AgSiBO4", "space_group": "I-4", "property": "band gap", "method": {"name": "HSE06, without phonons or spin–orbit coupling, but for the values that name the coupling", "program": "dft", "known_error": "In our tests on crystals other than halides to which it gave 4 to 6 eV, HSE06 missed 14 measured band gaps by 0.4 eV on average, nearly always too narrow, and 28 edges of absorption by as much, either way."}, "notes": ["Coordinates of k are in the reciprocal axes of the conventional cell."], "structure": {"cell": {"a": 4.757, "c": 6.935}, "sites": [["Ag", "2a", 0, 0, 0], ["Si", "2b", 0, 0, 0.5], ["B", "2c", 0, 0.5, 0.25], ["O", "8g", 0.1022, 0.2649, 0.3692]], "relaxed_in": "r²SCAN", "starting_structure": "a calculated one from the Alexandria database"}, "values": {"band_gap_eV": 4.45, "gap_type": "indirect", "valence_top_at": "zone-boundary point k = (0.5, 0, 0.5)", "conduction_bottom_at": "Γ", "least_direct_gap_eV": 4.98, "least_direct_gap_at": "Γ", "band_gap_with_spin_orbit_eV": 4.38}, "ground_state": {"method": "r²SCAN", "program": "dft", "energy_above_hull_meV_per_atom": 40, "band_gap_eV": 3.08, "magnetic_order": "none"}, "notes_on_the_results": {"notes": ["The gap with spin–orbit coupling is HSE06's, less the 0.07 eV that the coupling takes from the gap in r²SCAN on this structure."]}, "run_times": {"this_property": ["HSE06 single point with band energies (7 atoms, 4×4×4 k-mesh, bands at 1 k-point): 7 s on 16 vCPUs (AMD EPYC).", "r²SCAN+SOC single point with band energies (7 atoms, 5×5×5 k-mesh, with a search for the band edges over many further k-points): 9 s on 16 vCPUs (AMD EPYC).", "Together these used 4.3 vCPU-minutes.", "Of these, the runs added for a study of the band edges with spin–orbit coupling (methods run: r²SCAN+SOC) used 2.4 vCPU-minutes.", "A calculation may also rest on runs that weren't added for it."]}}